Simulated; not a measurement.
{"formula": "TiCoPdSn", "space_group": "I-4m2", "property": "electric field gradients and quadrupole couplings", "method": {"name": "r²SCAN", "program": "our DFT code", "known_error": "In our tests on 74 crystals, none a known magnet or with a U, 83 quadrupole couplings lay typically 10% from the measured ones, but small ones can be far off, and in four salts with nearly degenerate d orbitals Fe's Mössbauer splittings were mostly 1.6 to 3 times too large."}, "notes": ["The gradients are for atoms at rest. Vzz is the tensor's principal value of largest size. A coupling is the size of eQVzz/h, for the isotope's tabulated quadrupole moment Q (Stone, IAEA, INDC(NDS)-0833, 2021).", "Spin–orbit coupling is left out, which can move the gradients at and beside Sn. In our tests it moved some heavy elements' by next to nothing, and Bi's in Bi₂Se₃ by over half.", "The gradient at Pd is what is left of large parts that cancel. In our repeats of gradients over 0.3 × 10²¹ V/m² that passed our other checks, our DFT code's and VASP's sizes differed by over a quarter at 3 of 36 sites of Pd and 12 of 55 of Pt.", "The gradients are those of the magnetic state, whose order, uneven filling of the orbitals or slight distortion can give a site a gradient or an asymmetry that the structure's symmetry forbids. Where it makes a site's atoms differ, the largest is given. An NQR line leaves out the hyperfine field of that order, which would split it.", "The remaining notes are on the crystal's structure and ground state.", "r²SCAN puts the magnetic metals Cr, Fe and Co too low in energy beside many of their compounds, so one that has been made can seem unstable, most of all where that element is among its competing phases.", "r²SCAN can give a metal moments that are too large, or that the real one lacks, and can choose the wrong order."], "caution": "Some of these results are doubtful; see the notes after them.", "structure": {"cell": {"a": 4.188, "c": 7.027}, "sites": [["Ti", "2a", 0, 0, 0], ["Co", "2c", 0, 0.5, 0.25], ["Pd", "2d", 0, 0.5, 0.75], ["Sn", "2b", 0, 0, 0.5]], "relaxed_in": "r²SCAN", "starting_structure": "a calculated one from the Alexandria database"}, "values": {"sites": {"Ti": {"Vzz_1e21_V_per_m2": 1.05, "asymmetry": 0.0, "isotope": "49Ti", "quadrupole_coupling_size_MHz": 6.26, "highest_NQR_line_MHz": 1.34}, "Co": {"Vzz_1e21_V_per_m2": -1.3, "asymmetry": 0.0, "Vzz_axis": "along c", "isotope": "59Co", "quadrupole_coupling_size_MHz": 13.2, "highest_NQR_line_MHz": 2.84}, "Pd": {"Vzz_1e21_V_per_m2": 1.11, "asymmetry": 0.0, "isotope": "105Pd", "quadrupole_coupling_size_MHz": 17.7, "highest_NQR_line_MHz": 5.31}, "Sn": {"Vzz_1e21_V_per_m2": 9.41, "asymmetry": 0.0}}}, "ground_state": {"method": "r²SCAN", "program": "our DFT code", "energy_above_hull_meV_per_atom": 94, "magnetic_order": "ferromagnetic"}, "notes_on_the_results": {"notes": ["By Löwdin's projections, Co's d orbitals hold 7.88 electrons, and dxy + dx²−y² − (dxz + dyz)/2 − dz² is −0.08, with z along the axis of Vzz. These counts move charge from anions to cations, so they compare only between sites with like neighbours, and to about 0.03 electron. A positive imbalance makes Vzz more positive, but uneven p orbitals, which aren't counted, often outweigh it.", "At Ti, Pd and Sn, a coarser mesh of k-points may change the gradient by up to a quarter, or by 0.04 × 10²¹ V/m² where it is small."]}, "run_times": {"this_property": ["Our DFT code, r²SCAN single point with electric field gradients, 2 runs (4 atoms, spin-polarised): 68 s (6,400 k-points) and 2.5 min (16,384 k-points) on 16 vCPUs (AMD EPYC).", "Our DFT code, r²SCAN single point (4 atoms, 3,456 k-points, spin-polarised): 2.7 min on 4 vCPUs (AMD EPYC).", "Together these used 69 vCPU-minutes."]}}